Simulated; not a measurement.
{"formula": "Mg3N2", "space_group": "R-3c", "property": "electric field gradients and quadrupole couplings", "method": {"name": "r²SCAN", "program": "dft", "known_error": "In our tests on 74 crystals, 83 quadrupole couplings of various elements lay typically 10% from the measured ones, and within 25% four times in five, though small ones can be far off."}, "notes": ["The gradients are for atoms at rest. Vzz is the tensor's principal value of largest size. A coupling is the size of eQVzz/h, for the isotope's tabulated quadrupole moment Q (Stone, IAEA, INDC(NDS)-0833, 2021).", "The remaining notes are on the crystal's structure and ground state.", "The gap in r²SCAN is typically 20 to 30% too narrow, by our tests."], "caution": "The crystal's structure or ground state is in some doubt; see the notes after the results.", "values": {"sites": {"Mg": {"Vzz_1e21_V_per_m2": 2.98, "asymmetry": 0.46, "isotope": "25Mg", "quadrupole_coupling_size_MHz": 14.3, "highest_NQR_line_MHz": 4.14}, "N": {"Vzz_1e21_V_per_m2": 0.45, "asymmetry": 0.0, "Vzz_axis": "along c", "isotope": "14N", "quadrupole_coupling_size_MHz": 0.22, "highest_NQR_line_MHz": 0.165}}}, "structure": {"cell": {"a": 5.386, "c": 14.277}, "sites": [["Mg", "18e", 0.2988, 0, 0.25], ["N", "12c", 0, 0, 0.1449]], "relaxed_in": "r²SCAN", "starting_structure": "a calculated one from the Alexandria database"}, "ground_state": {"method": "r²SCAN", "program": "dft", "energy_above_hull_meV_per_atom": 56, "magnetic_order": "none"}, "notes_on_the_results": {"notes": ["By Löwdin's projections, N's p orbital along the axis of Vzz holds 1.68 electrons, and the two across it 1.69 each on average. These counts move charge from anions to cations, so they compare only between sites with like neighbours, and to about 0.03 electron. In our tests an imbalance of under 0.2 electron followed the gradient poorly.", "The remaining notes are on the crystal's structure and ground state.", "The crystal lies 56 meV per atom above another structure of this formula, one from the Materials Project in space group Ia-3."]}, "run_times": {"this_property": ["r²SCAN single point with electric field gradients (10 atoms, 7×7×7 k-mesh): 5 s on 4 vCPUs (AMD EPYC).", "r²SCAN single point (10 atoms, 7×7×7 k-mesh): 8 s on 4 vCPUs (AMD EPYC).", "Together these used 52 vCPU-seconds."]}}